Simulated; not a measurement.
{"material": "amorphous Y₂O₃ on 4H-SiC", "family": "amorphous insulators on GaN and silicon carbide", "design": {"channel": "4H-SiC", "host": "Y", "guest": null, "share": 0.3, "nitrogen": 0}, "what": "one cell of amorphous Y₂O₃", "formula": "Y40O60", "method": "Quenched from the melt with the learned potential PET-MAD, which also gave the vibrations, and relaxed with its cell in r²SCAN (our DFT code). The gap with vibrations is from one snapshot, so its difference from the gap at rest is noisy. A gap is at Γ. It passes over one filled level for every 20 anions, and up to as many empty ones that are spread over fewer than ten atoms. The optical permittivity is from r²SCAN in VASP.", "check_against_measurements": {"summary": "Barriers for holes were compared with 18 photoemission values from three groups, mostly of simple oxides on GaN. A change of insulator within one group's values was 0.63 eV off, against 1.03 eV for predicting no change, but among the metal oxides alone it was hardly better than predicting no change. Barriers for electrons failed the same check (1.6 eV off, no better than no change), and oxynitrides, the interface's own dipole and the other properties are unchecked.", "properties": {"barrier for holes": {"bar": "missed, with an error in a change of 0.63 eV, where 0.5 was allowed and predicting no change gives 1.03", "least_change_taken_as_resolved": "0.65 eV"}}, "failed": {"barrier for electrons": "an error in a change of 1.63 eV, against a bar of 0.50 and 1.60 for predicting no change"}}, "caveats": ["The hybrid's gaps of these glasses can miss those of real films by about 2 eV either way. Silica's is 9.9 eV against a measured 8.9 (Afanas'ev and Stesmans, 2000), and MgO's barriers on GaN are 2.3 eV for holes and 0.1 for electrons, against a measured 1.2 and 2.8 (Supardan and colleagues, 2019)."], "caution": "Some of these results are doubtful; see the notes after them.", "quench_ps": 13.8, "partly_crystallised": false, "density_g_cm3": 4.989, "optical_permittivity_zz": 3.815, "gap_ev": {"r2scan": 4.131, "hse06": 5.099, "dielectric_dependent_pbe0": 5.938, "dielectric_dependent_pbe0_with_vibrations": 5.584}, "cations": {"Y": {"anions_around": 6.075, "median_bond_angstrom": 2.281}}, "largest_force_left_ev_angstrom": 0.052, "structure_from_learned_potential": {"lattice_angstrom": [[11.464, 0.0, 0.0], [0.0, 11.464, 0.0], [0.0, 0.0, 11.464]], "sites_fractional": [["Y", 0.5788, 0.3048, 0.0534], ["O", 0.3996, 0.8914, 0.0703], ["O", 0.1675, 0.844, 0.9199], ["Y", 0.7287, 0.2408, 0.5519], ["Y", 0.0913, 0.2156, 0.6851], ["Y", 0.6153, 0.1292, 0.3157], ["Y", 0.5579, 0.4708, 0.7792], ["Y", 0.0253, 0.7084, 0.5866], ["O", 0.5884, 0.8365, 0.598], ["O", 0.9124, 0.4191, 0.0083], ["O", 0.376, 0.5029, 0.7904], ["Y", 0.1584, 0.2333, 0.1805], ["O", 0.1718, 0.6235, 0.2329], ["Y", 0.4573, 0.9612, 0.5032], ["O", 0.0875, 0.8805, 0.6492], ["Y", 0.2298, 0.6384, 0.8619], ["Y", 0.1548, 0.9629, 0.4854], ["O", 0.8342, 0.6222, 0.8653], ["Y", 0.4556, 0.7036, 0.6514], ["Y", 0.9725, 0.7548, 0.9467], ["O", 0.6086, 0.6936, 0.0877], ["O", 0.5986, 0.558, 0.6078], ["Y", 0.0858, 0.0116, 0.9979], ["O", 0.3446, 0.6481, 0.0263], ["Y", 0.352, 0.0113, 0.2233], ["Y", 0.745, 0.5643, 0.0329], ["O", 0.2735, 0.3444, 0.2968], ["O", 0.6302, 0.3101, 0.7023], ["Y", 0.9854, 0.4894, 0.8436], ["Y", 0.9083, 0.0628, 0.352], ["Y", 0.2491, 0.9238, 0.7521], ["O", 0.3283, 0.8282, 0.2858], ["Y", 0.7617, 0.4853, 0.3477], ["O", 0.6228, 0.3222, 0.4023], ["Y", 0.8663, 0.2718, 0.1266], ["Y", 0.3204, 0.4918, 0.1754], ["O", 0.0976, 0.0657, 0.8087], ["Y", 0.2551, 0.4464, 0.634], ["O", 0.357, 0.7684, 0.7969], ["O", 0.1479, 0.3127, 0.5319], ["Y", 0.2963, 0.2217, 0.4393], ["O", 0.8549, 0.3693, 0.4738], ["O", 0.8924, 0.6669, 0.1051], ["O", 0.0041, 0.0795, 0.5417], ["O", 0.7543, 0.0877, 0.4443], ["Y", 0.4925, 0.7621, 0.9533], ["Y", 0.5211, 0.7379, 0.2506], ["O", 0.3241, 0.8272, 0.5498], ["O", 0.582, 0.6674, 0.8131], ["O", 0.9077, 0.9462, 0.9347], ["O", 0.1269, 0.5599, 0.5214], ["O", 0.4316, 0.4099, 0.0536], ["Y", 0.7594, 0.0101, 0.0382], ["O", 0.0461, 0.6661, 0.7704], ["O", 0.7956, 0.8641, 0.7206], ["Y", 0.7432, 0.6856, 0.7096], ["Y", 0.2609, 0.6825, 0.4092], ["O", 0.1835, 0.3895, 0.0685], ["O", 0.7219, 0.4097, 0.1719], ["O", 0.7804, 0.1098, 0.2109], ["O", 0.1886, 0.0865, 0.3246], ["O", 0.4205, 0.5844, 0.3138], ["O", 0.4226, 0.0148, 0.7842], ["O", 0.9364, 0.5588, 0.3155], ["O", 0.0952, 0.6167, 0.9943], ["O", 0.0054, 0.3368, 0.2489], ["Y", 0.7228, 0.8133, 0.4465], ["O", 0.1629, 0.4587, 0.808], ["Y", 0.2314, 0.7732, 0.1108], ["Y", 0.0287, 0.42, 0.4246], ["O", 0.9419, 0.3259, 0.7497], ["Y", 0.6405, 0.9781, 0.7337], ["O", 0.5751, 0.9033, 0.3457], ["Y", 0.4387, 0.1956, 0.7001], ["O", 0.2889, 0.0706, 0.5767], ["O", 0.7466, 0.1893, 0.99], ["O", 0.6706, 0.4193, 0.922], ["Y", 0.5003, 0.4733, 0.4628], ["O", 0.0961, 0.7915, 0.4179], ["O", 0.842, 0.692, 0.5454], ["Y", 0.9775, 0.7497, 0.2669], ["O", 0.2645, 0.2628, 0.7491], ["O", 0.6119, 0.9495, 0.9307], ["O", 0.4024, 0.337, 0.5561], ["O", 0.0587, 0.858, 0.1294], ["Y", 0.3009, 0.3569, 0.9139], ["O", 0.8652, 0.8834, 0.3379], ["O", 0.262, 0.1012, 0.0664], ["Y", 0.444, 0.0574, 0.9696], ["O", 0.3615, 0.5806, 0.5439], ["O", 0.5632, 0.0919, 0.595], ["Y", 0.9369, 0.9869, 0.7213], ["O", 0.7848, 0.1126, 0.7245], ["O", 0.6586, 0.6524, 0.3592], ["O", 0.4695, 0.238, 0.8939], ["Y", 0.0301, 0.5108, 0.137], ["O", 0.5274, 0.1269, 0.1367], ["O", 0.4326, 0.1008, 0.3693], ["Y", 0.776, 0.2758, 0.8272], ["O", 0.0025, 0.1379, 0.111]]}, "structure_after_r2scan": {"lattice_angstrom": [[11.538, -0.049, -0.08], [-0.049, 11.267, 0.112], [-0.08, 0.112, 11.564]], "sites_fractional": [["Y", 0.5794, 0.3069, 0.0527], ["O", 0.4068, 0.8893, 0.0748], ["O", 0.1693, 0.8451, 0.9192], ["Y", 0.7216, 0.2381, 0.5545], ["Y", 0.09, 0.2221, 0.6871], ["Y", 0.6164, 0.1261, 0.313], ["Y", 0.5546, 0.4672, 0.7824], ["Y", 0.0238, 0.707, 0.5844], ["O", 0.5875, 0.8348, 0.5989], ["O", 0.9106, 0.4208, 0.0112], ["O", 0.3745, 0.5097, 0.7884], ["Y", 0.1558, 0.2311, 0.1802], ["O", 0.1697, 0.6249, 0.2312], ["Y", 0.4595, 0.9622, 0.5037], ["O", 0.0899, 0.8804, 0.6466], ["Y", 0.2275, 0.6408, 0.8621], ["Y", 0.1585, 0.964, 0.4852], ["O", 0.8371, 0.6231, 0.8668], ["Y", 0.4527, 0.7026, 0.6564], ["Y", 0.9725, 0.7556, 0.9441], ["O", 0.6082, 0.691, 0.0905], ["O", 0.5962, 0.5602, 0.6147], ["Y", 0.087, 0.0147, 0.9922], ["O", 0.3417, 0.6482, 0.027], ["Y", 0.3538, 0.0151, 0.2231], ["Y", 0.747, 0.5654, 0.0313], ["O", 0.2706, 0.3451, 0.2942], ["O", 0.6312, 0.3094, 0.7052], ["Y", 0.9881, 0.4894, 0.8483], ["Y", 0.9029, 0.0609, 0.3639], ["Y", 0.2492, 0.9279, 0.7517], ["O", 0.3269, 0.8299, 0.2838], ["Y", 0.7597, 0.4788, 0.3455], ["O", 0.6232, 0.3267, 0.4035], ["Y", 0.8655, 0.2697, 0.1272], ["Y", 0.3202, 0.4918, 0.1731], ["O", 0.0983, 0.0655, 0.8036], ["Y", 0.2573, 0.4478, 0.6334], ["O", 0.3568, 0.771, 0.7983], ["O", 0.1504, 0.3119, 0.5311], ["Y", 0.2991, 0.2253, 0.4387], ["O", 0.8556, 0.3627, 0.473], ["O", 0.8937, 0.6703, 0.1035], ["O", 0.003, 0.079, 0.5399], ["O", 0.7489, 0.0832, 0.4479], ["Y", 0.4922, 0.7593, 0.9545], ["Y", 0.518, 0.7402, 0.2475], ["O", 0.3237, 0.8288, 0.5472], ["O", 0.5839, 0.6675, 0.8176], ["O", 0.9081, 0.9468, 0.9301], ["O", 0.1268, 0.5599, 0.521], ["O", 0.4301, 0.4094, 0.0536], ["Y", 0.7654, 0.0061, 0.038], ["O", 0.0461, 0.6671, 0.7686], ["O", 0.7967, 0.8626, 0.7155], ["Y", 0.7423, 0.6806, 0.7106], ["Y", 0.2596, 0.6834, 0.4071], ["O", 0.1826, 0.3896, 0.0668], ["O", 0.7214, 0.4072, 0.1699], ["O", 0.7831, 0.1056, 0.2132], ["O", 0.1933, 0.0875, 0.325], ["O", 0.4157, 0.587, 0.3119], ["O", 0.4227, 0.0158, 0.7885], ["O", 0.9347, 0.5579, 0.3139], ["O", 0.0936, 0.6151, 0.9927], ["O", 0.0048, 0.3316, 0.2507], ["Y", 0.7193, 0.8058, 0.4485], ["O", 0.163, 0.4566, 0.8064], ["Y", 0.2316, 0.7759, 0.1095], ["Y", 0.0272, 0.4178, 0.4239], ["O", 0.942, 0.3266, 0.754], ["Y", 0.6432, 0.9755, 0.7355], ["O", 0.5743, 0.904, 0.3457], ["Y", 0.4378, 0.1956, 0.7004], ["O", 0.2946, 0.0717, 0.5771], ["O", 0.7445, 0.1872, 0.9913], ["O", 0.6722, 0.4199, 0.9212], ["Y", 0.5039, 0.483, 0.4626], ["O", 0.0955, 0.7934, 0.4167], ["O", 0.8399, 0.6856, 0.5477], ["Y", 0.9781, 0.7521, 0.2657], ["O", 0.2656, 0.2631, 0.749], ["O", 0.6152, 0.9492, 0.9321], ["O", 0.4045, 0.3399, 0.5567], ["O", 0.0605, 0.8614, 0.1267], ["Y", 0.3002, 0.355, 0.915], ["O", 0.8624, 0.8777, 0.3433], ["O", 0.2625, 0.1012, 0.065], ["Y", 0.4484, 0.0561, 0.9709], ["O", 0.3631, 0.5831, 0.541], ["O", 0.5637, 0.0925, 0.5993], ["Y", 0.9381, 0.9864, 0.7156], ["O", 0.786, 0.1129, 0.723], ["O", 0.6497, 0.6431, 0.3641], ["O", 0.4708, 0.2427, 0.8924], ["Y", 0.0299, 0.5112, 0.1384], ["O", 0.5261, 0.1285, 0.1376], ["O", 0.4352, 0.1044, 0.369], ["Y", 0.7763, 0.275, 0.8285], ["O", 0.0029, 0.1439, 0.0956]]}, "notes_on_the_results": {"known_limit": "Against 12 measured cases on GaN and SiC, ten of this method's conduction edges were within about 0.8 eV, as often high as low. MgO's was about 3 eV too low, and that of an oxide of Al and Ti 1.5 eV too high. So a change in the barrier for electrons between insulators was no better than predicting none. "}, "run_times": ["r²SCAN and HSE06 on the channel's crystal in our DFT code (8 atoms): 8 s on 16 vCPUs (Intel Xeon).", "melt, quench and vibrations of the glass with PET-MAD, 6 runs (100 atoms): 794 to 1,457 s each on 4 vCPUs (AMD EPYC, Intel Xeon).", "r²SCAN relaxation of the glass in our DFT code, 6 runs (100 atoms): 71 to 793 s each on 16 vCPUs (AMD EPYC, Intel Xeon).", "levels of the glass in our DFT code, once with HSE06 and twice with dielectric-dependent PBE0, 6 runs (100 atoms): 268 to 374 s each on 16 vCPUs (AMD EPYC, Intel Xeon).", "melt and quench of the insulator on the channel with PET-MAD, 10 runs (270 atoms): 804 to 2,612 s each on 16 vCPUs (AMD EPYC, Intel Xeon).", "r²SCAN relaxation of the stack in our DFT code, 10 runs (366 atoms): 204 to 384 s each on 16 vCPUs (AMD EPYC, Intel Xeon)."]}